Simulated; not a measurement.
{"formula": "Tl3Tm2ScS6", "space_group": "C2/m", "property": "electric field gradients and quadrupole couplings", "method": {"name": "r²SCAN", "program": "our DFT code", "known_error": "In our tests on 74 crystals, 83 quadrupole couplings of various elements lay typically 10% from the measured ones, and within 25% four times in five, though small ones can be far off."}, "notes": ["The gradients are for atoms at rest. Vzz is the tensor's principal value of largest size. A coupling is the size of eQVzz/h, for the isotope's tabulated quadrupole moment Q (Stone, IAEA, INDC(NDS)-0833, 2021). A site's number counts its element's sites in the structure's order.", "Spin–orbit coupling is left out, which can move the gradients at and beside Tl. In our tests it moved some heavy elements' by next to nothing, and Bi's in Bi₂Se₃ by over half.", "We haven't compared a gradient at Tl1 and Tl2 with measurement, so the known error doesn't cover it.", "Any hyperfine field from the 4f moments of Tm is left out.", "The remaining notes are on the crystal's structure and ground state.", "Tm is calculated as trivalent, with its 4f electrons held in the core, so their moment and levels are left out. Its PAW file is pslibrary's, regenerated with an added f projector that was set by agreement with VASP.", "Tm's empty 4f level may really lie below the conduction band, and narrow the gap.", "The gap in r²SCAN is typically 20 to 30% too narrow, by our tests.", "With spin–orbit coupling a gap in r²SCAN is usually too narrow, so it needn't be nearer the real one than the gap without.", "The ground state's values with spin–orbit coupling are our DFT code's without it, plus the changes that VASP finds in r²SCAN, since our DFT code can't add it with our PAW files that hold 4f electrons in the core."], "caution": "The crystal's structure or ground state is in some doubt; see the notes after the results.", "values": {"sites": {"Tl1": {"Vzz_1e21_V_per_m2": -9.11, "asymmetry": 0.25}, "Tl2": {"Vzz_1e21_V_per_m2": -8.76, "asymmetry": 0.06}, "Tm": {"Vzz_1e21_V_per_m2": null}, "Sc": {"Vzz_1e21_V_per_m2": 0.38, "asymmetry": 0.57, "Vzz_axis": "at 71° to its shortest bond (to S)", "isotope": "45Sc", "quadrupole_coupling_size_MHz": 2.03, "highest_NQR_line_MHz": 0.42}, "S1": {"Vzz_1e21_V_per_m2": 1.42, "asymmetry": 0.54, "isotope": "33S", "quadrupole_coupling_size_MHz": 2.39, "highest_NQR_line_MHz": 1.25}, "S2": {"Vzz_1e21_V_per_m2": 1.27, "asymmetry": 0.54, "isotope": "33S", "quadrupole_coupling_size_MHz": 2.13, "highest_NQR_line_MHz": 1.11}}}, "structure": {"cell": {"a": 6.756, "b": 11.699, "c": 7.828, "beta": 106.75}, "sites": [["Tl", "2a", 0, 0, 0], ["Tl", "4g", 0, 0.3317, 0], ["Tm", "4h", 0, 0.1666, 0.5], ["Sc", "2d", 0, 0.5, 0.5], ["S", "4i", 0.2405, 0, 0.6945], ["S", "8j", 0.2262, 0.338, 0.6922]], "relaxed_in": "r²SCAN", "starting_structure": "a calculated one from the Alexandria database"}, "ground_state": {"method": "r²SCAN", "program": "our DFT code", "energy_above_hull_meV_per_atom": 4, "magnetic_order_without_4f_moments": "none"}, "notes_on_the_results": {"notes": ["In 10²¹ V/m², Vzz comes out as +4.28 (asymmetry 0.12) at Tm. That isn't given as a value, since the 4f electrons are frozen as a round shell, which leaves out their own gradient.", "The remaining notes are on the crystal's structure and ground state.", "The ground state's band edges weren't searched for again with spin–orbit coupling, so its gap with that may be too wide."]}, "run_times": {"this_property": ["Our DFT code, r²SCAN single point with electric field gradients (12 atoms, 180 k-points): 9 s on 16 vCPUs (Intel Xeon)."]}}